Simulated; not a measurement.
{"formula": "KH3F4", "space_group": "R-3c", "property": "large polarons", "method": {"name": "r²SCAN, by Fröhlich's model and Feynman's solution of it, from the band masses, the Born charges and the vibrations at Γ", "program": "dft", "known_error": "In our tests on six simple semiconductors and halides, the electrons' coupling lay within 20% of the value that follows from measurements in five (listed by Devreese, arXiv:cond-mat/0004497) and was half of it in CuCl (whose measured phonon we took from memory), and holes, edges of d or f bands and compounds of Pb, Bi or Po weren't tested."}, "notes": ["Masses are in electron masses, at the polar phonons' energy from each band edge, and α is the Fröhlich coupling. The model leaves out short-range forces, which can trap a carrier whatever its α.", "Here k is in the reciprocal vectors of the cell that is given.", "The remaining notes are on the crystal's structure and ground state.", "The gap of a halide in r²SCAN is typically 25 to 35% too narrow, by our tests."], "structure": {"cell": {"a": 7.437, "c": 11.509}, "sites": [["K", "6b", 0, 0, 0], ["H", "18e", 0.1909, 0, 0.25], ["F", "6a", 0, 0, 0.25], ["F", "18e", 0.3226, 0, 0.25]], "relaxed_in": "r²SCAN", "starting_structure": "a measured one from the Crystallography Open Database"}, "values": {"electron_frohlich_coupling": 5.95, "electron_polaron_binding_meV": null, "electron_polaron_mass_m_e": null, "hole_frohlich_coupling": null, "hole_polaron_binding_meV": null, "hole_polaron_mass_m_e": null, "mean_longitudinal_polar_phonon_meV": 43}, "ground_state": {"method": "r²SCAN", "program": "dft", "energy_above_hull_meV_per_atom": 0, "magnetic_order": "none"}, "notes_on_the_results": {"notes": ["ε∞ is 1.78 and ε₀ is 5.31, and 1/ε∞ − 1/ε₀, as a mean over directions, is 0.371. The longitudinal polar modes that screen most lie between 11 and 366 meV. One mean stands for them only roughly.", "Electrons, at Γ: the conductivity mass is 0.59, and α uses ⟨√m⟩² = 0.59. Summed over the polar modes, α is 5.95, and with a mean phonon of 43 meV the length √(ħ/2mω) is 12.2 Å. The polaron is bound by 286 meV, and its mass is 3.9. The polaron's binding and mass count as no value, since so strongly coupled a carrier may well trap itself and hop, which a large polaron's model doesn't describe.", "Holes, at Γ: the conductivity mass is 11, and α uses ⟨√m⟩² = 12, over 2 bands. Summed over the polar modes, α is 27.38, and with a mean phonon of 43 meV the length √(ħ/2mω) is 2.7 Å. The polaron is bound by 3510 meV, and its mass is 170000. The bands' mixing, which is left out, would make the polaron heavier. By direction and band, the masses run from about 4.7 to 35 or more, so one mass stands for them only roughly. The polaron's binding and mass are unsure, since so strongly coupled a carrier may well trap itself and hop, which a large polaron's model doesn't describe. None of these numbers for the holes counts as a value, since in r²SCAN another valley at the zone-boundary point k = (0, 0.5, 1), or a flat stretch of the band, lies within 0.05 eV of their edge, and the model leaves that out."]}, "run_times": {"this_property": ["r²SCAN DFPT Γ-point phonons, permittivity and Born charges with their ground state (16 atoms, 50 k-points, further k-points of its own for the field's response): 17 s on 16 vCPUs (AMD EPYC).", "r²SCAN single point with band energies, 4 runs (16 atoms, 50 k-points): from 7 s (bands at 16 k-points) to 10 s (bands at 56 k-points) on 4 vCPUs (AMD EPYC), summing to 31 s.", "Together these used 6.6 vCPU-minutes."]}}